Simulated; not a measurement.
{"formula": "MnPa2SeS4", "space_group": "C2/m", "property": "relaxed structure and formation energy", "method": {"name": "r²SCAN", "program": "dft", "known_error": "On compounds of Pa to Cm in our tests, with or without rVV10, it missed over 50 measured formation enthalpies by 0.07 to 0.08 eV per atom and 147 volumes by 2.2% on average. Its competing phases and elements may have used any of our builds. Put on one zero, their energies agreed within 0.13 meV per atom in nine of ten, but about one magnetic run in fifty ended in another state."}, "notes": ["A learned potential took the relaxation's first steps, and DFT finished it. No distortion of lower symmetry was looked for, except any that an order of spins or orbitals brings, so the crystal may be unstable against one.", "The values with spin–orbit coupling rest on a further run, with no atom moved and the spins started along c. All the others leave it out. With Pa to Cm we haven't tested the coupling's effect on the formation energy against measurement, and it can differ much between functionals and between programs.", "The hull is built from a list of measured and predicted phases of these elements, in the same method. Most of those were relaxed by a learned potential and then loosely by DFT, which in a few left the potential's cell as it was.", "In our tests the cohesive energies of 22 transition metals missed by 0.4 eV per atom on average, and a compound carries its elements' errors in proportion.", "In our tests the cohesive energies of Th to Cm missed by up to 1 eV per atom.", "A label such as S1 counts that element's sites, in the structure's order.", "Our list of phases has no other structure of this formula, so none was compared.", "Few compounds of Pa have been made, so a missing competing phase is likelier than usual.", "A partly filled 5f shell has several states in r²SCAN, and a calculation can end in one that is up to 0.1 eV per atom above the lowest, with another gap and another ranking of the magnetic orders.", "The moments on protactinium are the spins alone, without the orbital moment, which opposes the spin and is usually as large or larger. The real moments on protactinium, and their order, may be quite different, or they may vanish.", "Protactinium has no stable isotope, so this crystal is radioactive.", "r²SCAN can give a metal moments that are too large, or that the real one lacks, and can choose the wrong order."], "caution": "Some of these results are doubtful; see the notes after them.", "structure": {"cell": {"a": 12.249, "b": 3.787, "c": 7.877, "beta": 112.26}, "sites": [["Mn", "2a", 0, 0, 0], ["Pa", "4i", 0.1798, 0, 0.7044], ["Se", "2d", 0, 0.5, 0.5], ["S", "4i", 0.1652, 0, 0.3174], ["S", "4i", 0.3711, 0, 0.0596]], "relaxed_in": "r²SCAN", "before_relaxation": {"source": "a calculated one from the Alexandria database", "space_group": "C2/m", "cell": {"a": 11.942, "b": 3.828, "c": 7.759, "beta": 111.24}, "sites": [["Mn", "2a", 0, 0, 0], ["Pa", "4i", 0.1782, 0, 0.7078], ["Se", "2d", 0, 0.5, 0.5], ["S", "4i", 0.1664, 0, 0.3179], ["S", "4i", 0.3724, 0, 0.0594]]}}, "values": {"formation_energy_eV_per_atom": -1.65, "energy_above_hull_meV_per_atom": 37, "cohesive_energy_eV_per_atom": 5.44, "band_gap_eV": 0.0, "states_at_fermi_level_per_eV_per_atom": 0.09, "unenhanced_sommerfeld_coefficient_mJ_per_K2_per_mol_of_atoms": 0.22, "density_g_per_cm3": 7.11, "volume_Å3_per_atom": 21.14, "magnetic_order": "antiferromagnetic", "kind_of_order_is_decided_in_this_method": true, "net_moment_μB_per_formula_unit": 0.0, "formation_energy_with_spin_orbit_eV_per_atom": -1.654, "band_gap_with_spin_orbit_eV": 0.0, "states_at_fermi_level_with_spin_orbit_per_eV_per_atom": 0.14, "dimensions_of_bonding": 3, "is_polar": false, "nearest_neighbours_Å": {"Mn–S": 2.55, "Pa–S": 2.73, "Pa–Se": 2.89}, "neighbours": {"Mn": "6 S (2 at 2.55 and 4 at 2.62 Å) [MnS₆ octahedron, angles 82 to 98°]", "Pa": "6 S at 2.73 to 2.99 Å and 2 Se at 2.89 Å", "Se": "4 Pa at 2.89 Å", "S1": "1 Mn at 2.55 Å and 3 Pa (2 at 2.73 and 1 at 2.99 Å)", "S2": "2 Mn at 2.62 Å (93° apart) and 3 Pa (2 at 2.88 and 1 at 2.89 Å)"}, "shortest_distances_of_other_pairs_Å": {"Mn–Pa": 3.76, "Mn–Mn": 3.79, "Pa–Pa": 3.79}, "lowest_mixture_of_other_formulas": [{"formula": "MnPa8S17", "space_group": "C2/m", "share_of_atoms": 0.406, "formation_energy_eV_per_atom": -1.866, "structure_is_by_analogy": true}, {"formula": "PaSeS", "space_group": "Pnma", "share_of_atoms": 0.375, "formation_energy_eV_per_atom": -1.824, "structure_is_by_analogy": true}, {"formula": "MnS", "space_group": "F-43m", "share_of_atoms": 0.219, "formation_energy_eV_per_atom": -1.12, "structure_is_from": "the Materials Project"}], "energy_above_that_mixture_meV_per_atom": 37}, "notes_on_the_results": {"notes": ["The states at the Fermi level are averaged over about 0.1 eV. Its bands overlap so little that this average may be what gives it most of them, so they and the Sommerfeld coefficient are only rough.", "Through its 6 S, Mn shares edges with 2 Mn and 6 Pa, and corners with 6 Pa. Through its 2 Se and 6 S, Pa shares faces with 2 Pa, edges with 3 Mn and 5 Pa, and corners with 3 Mn and 2 Pa.", "The formation energy is relative to antiferromagnetic δ-Mn (lower in r²SCAN than its usual form), tetragonal Pa, trigonal Se and orthorhombic S₈.", "The MnS in the mixture lies 45 meV per atom below its usual form, which is in space group Fm-3m (COD 9008675).", "It has no gap, as the valence and conduction bands overlap, by at least 0.12 eV. r²SCAN puts the filled 5f levels of protactinium too high and the empty ones too low, which can close a gap.", "With spin–orbit coupling it has no gap, as the valence and conduction bands overlap by at least 0.10 eV. Without it there is none, as they overlap by at least 0.12 eV. The two overlaps come from different k-points, so a change in them needn't all be the coupling's.", "Its bands, in r²SCAN, touch or overlap only slightly, and that functional can close a real gap."]}, "run_times": {"relaxation_and_ground_state": ["The learned potential PET-OMat, first guess at the structure, which DFT may not use (8 atoms): 9 s on 4 vCPUs (AMD EPYC).", "r²SCAN single point (8 atoms, 60 k-points, spin-polarised): 16 s on 4 vCPUs (Intel Xeon).", "r²SCAN single point, 15 runs (spin-polarised): from 13 s to 77 s (both of those: 16 atoms, 144 k-points, light settings) on 16 vCPUs (Intel Xeon), summing to 6.7 min.", "r²SCAN relaxation, 2 runs (spin-polarised): 33 s (16 atoms, 120 k-points, 5 steps) and 41 s (8 atoms, 240 k-points, 7 steps) on 16 vCPUs (Intel Xeon).", "r²SCAN single point with band energies, 3 runs (16 atoms, 320 k-points, spin-polarised): from 37 s (bands at 10 k-points) to 69 s (bands at 232 k-points) on 16 vCPUs (Intel Xeon), summing to 2.6 min.", "r²SCAN single point with density of states (16 atoms, 100 k-points, 800-point k-mesh for the density of states, spin-polarised): 41 s on 16 vCPUs (Intel Xeon).", "r²SCAN+SOC single point with density of states (16 atoms, 100 k-points, 800-point k-mesh for the density of states): 4.2 min on 16 vCPUs (Intel Xeon).", "r²SCAN+SOC single point with band energies (16 atoms, 100 k-points, bands at 10 k-points): 99 s on 16 vCPUs (Intel Xeon).", "Together these used 4.6 vCPU-hours."]}}